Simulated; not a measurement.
{"series": "The ions of WO(NMe2)ₙ, in the gas", "what_changes": "the number of NMe2 ligands, n", "about": "These values are gathered from the members' own records, and the series may have further members that aren't given here. A pair of members is compared in the methods that have both. The methods disagree on it if two put it in opposite orders, each by more than any stated margin, and it's otherwise too close to tell if one is within that margin. Signs are counted likewise. A percentage is null where the mean size is within the margin. Agreement between methods doesn't show that they're right.", "quantities": [{"quantity": "the vertical ionisation energy, in eV", "methods_and_checks": ["Single points in PySCF, in a triple-zeta basis with diffuse functions (quadruple zeta for CCSD(T)), on ωB97X-D3(BJ) structures, with a shared spin–orbit shift and, unless the value is vertical, zero-point energy. A member may never have been made. The check that follows covers only the members that are marked as within it. On 24 measured vertical ionisation energies of transition metals' compounds (d⁰ and d¹⁰ halides and oxides, metallocenes and two carbonyls), ωB97M-V is off by a mean of 0.22 eV (2.3%), which passes the limit of 5% that was set beforehand, as do its trends."], "members": [{"member": "WO", "note": "The methods disagree on the spin of WO: the singlet is lower in r²SCAN-D4, by up to 0.03 eV. The relaxed WO is taken as the triplet in every method.", "ωB97M-V": 8.09, "PBE0-D3(BJ)": 7.76, "r²SCAN-D4": 7.59, "B2GP-PLYP-D3(BJ)": 7.89, "CCSD(T)": 7.95}, {"member": "WO(NMe2)", "note": "In the reference determinant of CCSD(T), WO(NMe2)⁺ at the neutral's structure is a mixture of spins (⟨S²⟩ is 2.28, against 2.00 for a pure triplet), which makes CCSD(T) and B2GP-PLYP-D3(BJ) less sure.", "ωB97M-V": 7.78, "PBE0-D3(BJ)": 7.67, "r²SCAN-D4": 7.55, "B2GP-PLYP-D3(BJ)": 7.79, "CCSD(T)": 7.67}, {"member": "WO(NMe2)2", "ωB97M-V": 6.51, "PBE0-D3(BJ)": 6.27, "r²SCAN-D4": 6.15, "B2GP-PLYP-D3(BJ)": 6.32}], "agreement": {"margin": 0.05, "all methods": {"on_each_member's_sign": {"agree": 3, "disagree": 0}, "on_each_pair's_order": {"agree": 2, "disagree": 0, "too_close_to_tell": 1}}, "PBE0-D3(BJ) against ωB97M-V": {"on_each_member's_sign": {"agree": 3, "disagree": 0}, "on_each_pair's_order": {"agree": 3, "disagree": 0}, "mean_difference": -0.227, "mean_absolute_difference_as_percent_of_the_mean_size": 3.0, "mean_absolute_difference_in_changes_between_members_as_percent_of_their_mean_size": 13.9}, "r²SCAN-D4 against ωB97M-V": {"on_each_member's_sign": {"agree": 3, "disagree": 0}, "on_each_pair's_order": {"agree": 2, "disagree": 0, "too_close_to_tell": 1}, "mean_difference": -0.363, "mean_absolute_difference_as_percent_of_the_mean_size": 4.9, "mean_absolute_difference_in_changes_between_members_as_percent_of_their_mean_size": 17.1}, "B2GP-PLYP-D3(BJ) against ωB97M-V": {"on_each_member's_sign": {"agree": 3, "disagree": 0}, "on_each_pair's_order": {"agree": 3, "disagree": 0}, "mean_difference": -0.127, "mean_absolute_difference_as_percent_of_the_mean_size": 1.8, "mean_absolute_difference_in_changes_between_members_as_percent_of_their_mean_size": 13.3}, "CCSD(T) against ωB97M-V": {"on_each_member's_sign": {"agree": 2, "disagree": 0}, "on_each_pair's_order": {"agree": 1, "disagree": 0}, "mean_difference": -0.125, "mean_absolute_difference_as_percent_of_the_mean_size": 1.6, "mean_absolute_difference_in_changes_between_members_as_percent_of_their_mean_size": 9.7}}}, {"quantity": "the adiabatic ionisation energy, in eV", "methods_and_checks": ["Single points in PySCF, in a triple-zeta basis with diffuse functions (quadruple zeta for CCSD(T)), on ωB97X-D3(BJ) structures, with a shared spin–orbit shift and, unless the value is vertical, zero-point energy. A member may never have been made. Each ion has the lowest form that any start reached. Other isomers weren't searched for, and may lie lower. The check that follows covers only the members that are marked as within it. On 23 measured adiabatic ionisation energies of transition metals' compounds (small oxides, carbonyls, Cp compounds and three monofluorides), ωB97M-V is off by a mean of 0.22 eV (2.9%), which passes the limit of 5% that was set beforehand, as do its trends."], "members": [{"member": "WO", "note": "The methods disagree on the spin of WO: the singlet is lower in r²SCAN-D4, by up to 0.03 eV. The relaxed WO is taken as the triplet in every method.", "ωB97M-V": 8.07, "PBE0-D3(BJ)": 7.74, "r²SCAN-D4": 7.58, "B2GP-PLYP-D3(BJ)": 7.88, "CCSD(T)": 7.96}, {"member": "WO(NMe2)", "note": "The methods disagree on the spin of WO(NMe2)⁺: the triplet is lower in PBE0-D3(BJ) and r²SCAN-D4, by up to 0.11 eV. The relaxed WO(NMe2)⁺ is taken as the singlet in every method. In ωB97M-V, WO(NMe2)⁺ is a mixture of spins (⟨S²⟩ is 0.53, against 0.00 for a pure singlet), and no energy is corrected for that.", "ωB97M-V": 7.19, "PBE0-D3(BJ)": 7.24, "r²SCAN-D4": 7.11, "B2GP-PLYP-D3(BJ)": 6.96, "CCSD(T)": 7.09}, {"member": "WO(NMe2)2", "ωB97M-V": 6.45, "PBE0-D3(BJ)": 6.23, "r²SCAN-D4": 6.12, "B2GP-PLYP-D3(BJ)": 6.29}], "agreement": {"margin": 0.05, "all methods": {"on_each_member's_sign": {"agree": 3, "disagree": 0}, "on_each_pair's_order": {"agree": 3, "disagree": 0}}, "PBE0-D3(BJ) against ωB97M-V": {"on_each_member's_sign": {"agree": 3, "disagree": 0}, "on_each_pair's_order": {"agree": 3, "disagree": 0}, "mean_difference": -0.167, "mean_absolute_difference_as_percent_of_the_mean_size": 2.8, "mean_absolute_difference_in_changes_between_members_as_percent_of_their_mean_size": 23.5}, "r²SCAN-D4 against ωB97M-V": {"on_each_member's_sign": {"agree": 3, "disagree": 0}, "on_each_pair's_order": {"agree": 3, "disagree": 0}, "mean_difference": -0.3, "mean_absolute_difference_as_percent_of_the_mean_size": 4.1, "mean_absolute_difference_in_changes_between_members_as_percent_of_their_mean_size": 25.3}, "B2GP-PLYP-D3(BJ) against ωB97M-V": {"on_each_member's_sign": {"agree": 3, "disagree": 0}, "on_each_pair's_order": {"agree": 3, "disagree": 0}, "mean_difference": -0.193, "mean_absolute_difference_as_percent_of_the_mean_size": 2.7, "mean_absolute_difference_in_changes_between_members_as_percent_of_their_mean_size": 4.3}, "CCSD(T) against ωB97M-V": {"on_each_member's_sign": {"agree": 2, "disagree": 0}, "on_each_pair's_order": {"agree": 1, "disagree": 0}, "mean_difference": -0.105, "mean_absolute_difference_as_percent_of_the_mean_size": 1.4, "mean_absolute_difference_in_changes_between_members_as_percent_of_their_mean_size": 1.1}}}, {"quantity": "the adiabatic electron affinity, in eV", "methods_and_checks": ["Single points in PySCF, in a triple-zeta basis with diffuse functions (quadruple zeta for CCSD(T)), on ωB97X-D3(BJ) structures, with a shared spin–orbit shift and, unless the value is vertical, zero-point energy. A member may never have been made. Each ion has the lowest form that any start reached. Other isomers weren't searched for, and may lie lower. The check that follows covers only the members that are marked as within it. On 36 measured adiabatic electron affinities of transition metals' compounds (mostly oxides and carbonyls, with only two halides), ωB97M-V is off by a mean of 0.20 eV (9.8%), which passes the limit of 12% that was set beforehand, as do its trends."], "members": [{"member": "WO", "note": "It's within the check. The methods disagree on the spin of WO: the singlet is lower in r²SCAN-D4, by up to 0.03 eV. The relaxed WO is taken as the triplet in every method. The spin–orbit shift, which is only rough for a transition metal's ions, is 0.10 eV for this value.", "ωB97M-V": 0.99, "PBE0-D3(BJ)": 1.05, "r²SCAN-D4": 1.16, "B2GP-PLYP-D3(BJ)": 0.84, "CCSD(T)": 0.93}, {"member": "WO(NMe2)", "note": "The methods disagree on the spin of WO(NMe2)⁻: the singlet is lower in r²SCAN-D4, by up to 0.02 eV. The relaxed WO(NMe2)⁻ is taken as the triplet in every method.", "ωB97M-V": 1.25, "PBE0-D3(BJ)": 0.98, "r²SCAN-D4": 0.86, "B2GP-PLYP-D3(BJ)": 1.13, "CCSD(T)": 1.2}, {"member": "WO(NMe2)2", "ωB97M-V": 0.32, "PBE0-D3(BJ)": 0.29, "r²SCAN-D4": 0.25, "B2GP-PLYP-D3(BJ)": 0.17}], "agreement": {"margin": 0.05, "all methods": {"on_each_member's_sign": {"agree": 3, "disagree": 0}, "on_each_pair's_order": {"agree": 2, "disagree": 1}}, "PBE0-D3(BJ) against ωB97M-V": {"on_each_member's_sign": {"agree": 3, "disagree": 0}, "on_each_pair's_order": {"agree": 2, "disagree": 1}, "mean_difference": -0.08, "mean_absolute_difference_as_percent_of_the_mean_size": 14.1, "mean_absolute_difference_in_changes_between_members_as_percent_of_their_mean_size": 35.5}, "r²SCAN-D4 against ωB97M-V": {"on_each_member's_sign": {"agree": 3, "disagree": 0}, "on_each_pair's_order": {"agree": 2, "disagree": 1}, "mean_difference": -0.0967, "mean_absolute_difference_as_percent_of_the_mean_size": 24.6, "mean_absolute_difference_in_changes_between_members_as_percent_of_their_mean_size": 60.2}, "B2GP-PLYP-D3(BJ) against ωB97M-V": {"on_each_member's_sign": {"agree": 3, "disagree": 0}, "on_each_pair's_order": {"agree": 3, "disagree": 0}, "mean_difference": -0.14, "mean_absolute_difference_as_percent_of_the_mean_size": 16.4, "mean_absolute_difference_in_changes_between_members_as_percent_of_their_mean_size": 3.2}, "CCSD(T) against ωB97M-V": {"on_each_member's_sign": {"agree": 2, "disagree": 0}, "on_each_pair's_order": {"agree": 1, "disagree": 0}, "mean_difference": -0.055, "mean_absolute_difference_as_percent_of_the_mean_size": 4.9, "mean_absolute_difference_in_changes_between_members_as_percent_of_their_mean_size": 3.8}}}, {"quantity": "the peak of the total cross section for ionisation by electrons, in Å²", "methods_and_checks": ["The binary-encounter-Bethe (BEB) model, on PySCF's Hartree–Fock orbitals with its threshold moved to DFT's ionisation energy, or on G₀W₀'s levels from ωB97X-D3(BJ). Both have core potentials beyond Ne. On 1 measured peak cross section of a transition metal's compound, BEB on Hartree–Fock's levels is off by 0.30 Å² (2.0%), but that is too few to judge."], "members": [{"member": "WO", "note": "The methods disagree on the spin of WO: the singlet is lower in r²SCAN-D4, by up to 0.03 eV. The relaxed WO is taken as the triplet in every method.", "BEB on Hartree–Fock's levels": 6.37, "BEB on G₀W₀'s levels": 7.66}, {"member": "WO(NMe2)", "BEB on Hartree–Fock's levels": 13.4, "BEB on G₀W₀'s levels": 15.8}, {"member": "WO(NMe2)2", "BEB on Hartree–Fock's levels": 21.5, "BEB on G₀W₀'s levels": 24.8}], "agreement": {"BEB on G₀W₀'s levels against BEB on Hartree–Fock's levels": {"on_each_member's_sign": {"agree": 3, "disagree": 0}, "on_each_pair's_order": {"agree": 3, "disagree": 0}, "mean_difference": 2.33, "mean_absolute_difference_as_percent_of_the_mean_size": 16.9, "mean_absolute_difference_in_changes_between_members_as_percent_of_their_mean_size": 13.3}}}, {"quantity": "the mean static electronic polarisability, in Å³", "methods_and_checks": ["ωB97M-V without its VV10 term, in PySCF, with all electrons in x2c-TZVPPall and diffuse functions. The polarisability is the electronic part alone, from the dipole in small static fields. The check that follows covers only the members that are marked as within it. On 16 measured polarisabilities (of hydrides, halides, three metallocenes and OsO4), ωB97M-V is off by a mean of 0.31 Å³ (3.6%), which passes the limit of 6% that was set beforehand, as do its trends."], "members": [{"member": "WO", "note": "The methods disagree on the spin of WO: the singlet is lower in r²SCAN-D4, by up to 0.03 eV. The relaxed WO is taken as the triplet in every method.", "ωB97M-V": 9.79}, {"member": "WO(NMe2)", "ωB97M-V": 12.5}, {"member": "WO(NMe2)2", "ωB97M-V": 18.3}]}]}